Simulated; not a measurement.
{"formula": "TaNi2Ir", "space_group": "P4/mmm", "property": "electric field gradients and quadrupole couplings", "method": {"name": "r²SCAN", "program": "our DFT code", "known_error": "These runs use's own PAW data, which differ from the ground state's."}, "notes": ["The gradients are for atoms at rest. Vzz is the tensor's principal value of largest size. A coupling is the size of eQVzz/h, for the isotope's tabulated quadrupole moment Q (Stone, IAEA, INDC(NDS)-0833, 2021).", "Spin–orbit coupling is left out, which can move the gradients at and beside Ta and Ir. In our tests it moved some heavy elements' by next to nothing, and Bi's in Bi₂Se₃ by over half."], "caution": "Some of these results are doubtful; see the notes after them.", "structure": {"cell": {"a": 3.72, "c": 3.775}, "sites": [["Ta", "1a", 0, 0, 0], ["Ni", "2e", 0, 0.5, 0.5], ["Ir", "1c", 0.5, 0.5, 0]], "relaxed_in": "r²SCAN", "starting_structure": "a calculated one from the Alexandria database"}, "values": {"sites": {"Ta": {"Vzz_1e21_V_per_m2": 7.04, "asymmetry": 0.0, "isotope": "181Ta", "quadrupole_coupling_size_MHz": 540, "highest_NQR_line_MHz": 116}, "Ni": {"Vzz_1e21_V_per_m2": 2.97, "asymmetry": 0.67, "isotope": "61Ni", "quadrupole_coupling_size_MHz": 11.7, "highest_NQR_line_MHz": 6.25}, "Ir": {"Vzz_1e21_V_per_m2": -11.3, "asymmetry": 0.0, "Vzz_axis": "along c", "isotope": "191Ir", "quadrupole_coupling_size_MHz": 223, "highest_NQR_line_MHz": 112}}}, "ground_state": {"method": "r²SCAN", "program": "our DFT code", "energy_above_hull_meV_per_atom": 27, "magnetic_order": "none"}, "notes_on_the_results": {"notes": ["By Löwdin's projections in our DFT code, Ir's d orbitals hold 8.04 electrons, and dxy + dx²−y² − (dxz + dyz)/2 − dz² is −0.06, with z along the axis of Vzz. These counts move charge from anions to cations, so they compare only between sites with like neighbours, and to about 0.03 electron. A positive imbalance makes Vzz more positive, but uneven p orbitals, which aren't counted, often outweigh it.", "The gradient at Ir is less sure than the known error says.", "The gradient at Ni is less sure than the known error says. In our repeats of gradients over 0.3 × 10²¹ V/m² that passed our other checks, our DFT code's and VASP's sizes differed by over a quarter at 17 of 48 sites of Ni, against 4% of the sites of most other elements.", "At Ta and Ni, a coarser mesh of k-points may change the gradient by up to a quarter, or by 0.04 × 10²¹ V/m² where it is small.", "The remaining notes are on the crystal's structure and ground state.", "The crystal lies 27 meV per atom above another structure of this formula, one from OQMD in space group Cmcm."]}, "run_times": {"this_property": ["Our DFT code, r²SCAN single point with electric field gradients (4 atoms, 18,522 k-points): 2.8 min on 4 vCPUs (Intel Xeon).", "Our DFT code, r²SCAN single point with electric field gradients on a coarser k-mesh as a check (4 atoms, 7,260 k-points): 38 s on 4 vCPUs (Intel Xeon).", "Our DFT code, r²SCAN single point (4 atoms, 3,888 k-points): 52 s on 4 vCPUs (Intel Xeon).", "Together these used 17 vCPU-minutes."]}}